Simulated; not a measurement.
{"formula": "Ag6MnCl12", "space_group": "R-3", "property": "orbital make-up of the electronic states", "method": {"name": "r²SCAN+U+rVV10 (U = 1.7 eV on Mn), with Löwdin's projections of the states", "program": "our DFT code", "known_error": "In our tests on eleven compounds of Cr to Ni, VASP's U, which acts on other orbitals than our DFT code's, gave the d states 1 to 9 points more of the valence edge, in one made the lowest empty state another band's, and moved the d states' centre up by up to 0.4 eV and the anion's p down by up to 0.6 in the five where those were compared, while another choice of orbitals often changes a share by 10 to 60% of itself."}, "notes": ["Our DFT code projects the states on free atoms' orbitals, made orthogonal by Löwdin's method, and our own script averages over energy, so counts and shares are approximate.", "A shell's centre is the mean energy of the middle 80% of its filled states, over all its element's atoms, and its marks are the means around their 10% and 90% points. Its count includes its share of the bonds, so a formally empty shell has one too.", "Energies are from the Fermi level, and states are counted down to −12 eV, or −17 for Cl 3p. A shell may have gaps between its marks, so its centre is a mean and needn't be a level. Weight in a distant band can pull a mark far out, and the centre too.", "The U lowers the filled states of the shell that it acts on and raises the empty ones, so these figures depend on its size.", "Densities of states are of both spins, and are converged to about 5%, except beside narrow peaks and in dips. Those at the Fermi level are averaged over about 0.1 eV, so beside a steep edge they take in its tail.", "The rest of the states lies in shells that aren't named, such as most elements' outer s, or in no orbital, as between the atoms. Most metals' empty p shells aren't projected on, so their neighbours' counts and shares take in part of that weight.", "The remaining notes are on the crystal's structure and ground state.", "r²SCAN+U+rVV10 can choose the wrong magnetic order, or give one to a crystal that really has none."], "caution": "The crystal's structure or ground state is in some doubt; see the notes after the results.", "structure": {"cell": {"a": 11.263, "c": 11.739}, "sites": [["Ag", "18f", 0.0321, 0.2644, 0.6642], ["Mn", "3a", 0, 0, 0], ["Cl", "18f", 0.0093, 0.1971, 0.3806], ["Cl", "18f", 0.0014, 0.1777, 0.8811]], "relaxed_in": "r²SCAN+U+rVV10 (U = 1.7 eV on Mn)", "starting_structure": "a calculated one from the Alexandria database"}, "values": {"filled_shells": {"Ag 4d": {"electrons_per_atom": 9.7, "centre_eV": -2.82, "lower_mark_eV": -4.5, "upper_mark_eV": -1.2}, "Mn 3d": {"electrons_per_atom": 5.1, "centre_eV": -3.76, "lower_mark_eV": -4.9, "upper_mark_eV": -1.4}, "Cl 3p": {"electrons_per_atom": 5.5, "centre_eV": -2.8, "lower_mark_eV": -4.8, "upper_mark_eV": -0.8}}, "states_at_the_fermi_level_per_eV_per_atom": 0.35, "mean_states_per_eV_per_atom_in_ranges_from_the_fermi_level": {"−1.5 to 0 eV": 0.87, "−0.3 to 0 eV": 0.65, "0 to 0.3 eV": 0.3, "0 to 1.5 eV": 0.14}, "shares_at_the_fermi_level_percent": {"Cl 3p": 59, "Ag 4d": 36, "Mn 3d": 3, "the rest": 3}, "states_at_the_fermi_level_per_eV_per_atom_of_its_element": {"Ag 4d": 0.4, "Mn 3d": 0.19, "Cl 3p": 0.32}}, "ground_state": {"method": "r²SCAN+U+rVV10", "program": "our DFT code", "energy_above_hull_meV_per_atom": 29, "magnetic_order": "ferromagnetic"}, "notes_on_the_results": {"notes": ["Within 1.5 eV of the Fermi level the density of states, per eV and atom and averaged over about 0.1 eV, is highest (1.62) at −1.15 eV. Within 1.5 eV of the Fermi level it is lowest (0.000) at the upper end of that range.", "The remaining notes are on the crystal's structure and ground state.", "The crystal's relaxation moved far from the starting structure.", "The crystal's strongest bonds, judged by their lengths, formed layers before its relaxation, and now form a three-dimensional network.", "The electrons with a U may settle in several states, and this is the lowest that a search found in this cell.", "The crystal comes out as a metal with its U, which suits insulators: a U favours moments, and an order of charges or orbitals that would open a gap can be missed."]}, "run_times": {"this_property": ["Our DFT code, r²SCAN+U+rVV10 single point with density of states (19 atoms, 5×5×5 k-mesh, 9×9×9 k-mesh for the density of states, spin-polarised): 60 s on 16 vCPUs (AMD EPYC)."]}}